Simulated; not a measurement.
{"formula": "Rb3Tm2Cu4Br13", "space_group": "Pn-3", "property": "relaxed structure and formation energy", "method": {"name": "r²SCAN+rVV10", "program": "our DFT code"}, "notes": ["A learned potential took the relaxation's first steps, and DFT finished it. No distortion of lower symmetry was looked for, except any that an order of spins or orbitals brings, so the crystal may be unstable against one.", "The hull is built from a list of measured and predicted phases of these elements, in the same method. Most of those were relaxed by a learned potential and then loosely by DFT, which in a few left the potential's cell as it was.", "A label such as Br1 counts that element's sites, in the structure's order.", "Our list of phases has no other structure of this formula, so none was compared.", "Tm is calculated as trivalent, with its 4f electrons held in the core, so their moment and levels are left out. Its PAW file is pslibrary's, regenerated with an added f projector that was set by agreement with VASP.", "r²SCAN+rVV10 puts Cu's and Ag's filled d levels too high, so such a compound's gap is typically 1 to 2 eV too narrow, and can close."], "values": {"formation_energy_eV_per_atom": -1.459, "energy_above_hull_meV_per_atom": 10, "band_gap_eV": 2.45, "gap_is_direct": true, "least_direct_gap_eV": 2.45, "density_g_per_cm3": 4.85, "volume_Å3_per_atom": 29.34, "magnetic_order_without_4f_moments": "none", "dimensions_of_bonding": 3, "is_polar": false, "nearest_neighbours_Å": {"Cu–Br": 2.42, "Tm–Br": 2.75, "Rb–Br": 3.53}, "neighbours": {"Rb": "12 Br (4 at 3.53, 4 at 3.77 and 4 at 4.17 Å) [RbBr₁₂ cuboctahedron]", "Tm": "6 Br at 2.75 Å [TmBr₆ octahedron, angles 87 to 93°]", "Cu": "4 Br (1 at 2.42 and 3 at 2.43 Å) [CuBr₄ tetrahedron]", "Br1": "4 Cu at 2.42 Å", "Br2": "1 Cu at 2.43 Å, 1 Tm at 2.75 Å and 3 Rb (1 at 3.53, 1 at 3.77 and 1 at 4.17 Å)"}, "shortest_distances_of_other_pairs_Å": {"Cu–Cu": 3.95}, "lowest_mixture_of_other_formulas": [{"formula": "Rb2TmBr5", "space_group": "Pnma", "share_of_atoms": 0.545, "formation_energy_eV_per_atom": -2.103, "structure_is_by_analogy": true}, {"formula": "Cu3Br4", "space_group": "P-43m", "share_of_atoms": 0.318, "formation_energy_eV_per_atom": -0.405, "structure_is_from": "OQMD"}, {"formula": "TmBr3", "space_group": "C2/m", "share_of_atoms": 0.091, "formation_energy_eV_per_atom": -2.126, "structure_is_by_analogy": true}, {"formula": "Cu", "share_of_atoms": 0.045}], "energy_above_that_mixture_meV_per_atom": 10}, "measured": ["Measured at an unlisted temperature: a = 11.015 Å (Bohnsack and Meyer, Zeitschrift für Kristallographie - New Crystal Structures 212, 1, 1997; COD 8103978). The relaxed volume is 3.4% smaller. In the measured cell, the relaxed fractional coordinates put every atom within 0.03 Å of its measured place.", "Measured: volume 30.37 Å³/atom (diffraction)."], "structure": {"origin_choice": 2, "cell": {"a": 10.889}, "sites": [["Rb", "6d", 0.25, 0.75, 0.75], ["Tm", "4b", 0, 0, 0], ["Cu", "8e", 0.3781, 0.3781, 0.3781], ["Br", "2a", 0.25, 0.25, 0.25], ["Br", "24h", 0.0146, 0.2503, 0.9733]], "relaxed_in": "r²SCAN+rVV10", "before_relaxation": {"source": "a measured one from the Crystallography Open Database", "space_group": "Pn-3", "origin_choice": 2, "cell": {"a": 11.015}, "sites": [["Rb", "6d", 0.25, 0.75, 0.75], ["Tm", "4b", 0, 0, 0], ["Cu", "8e", 0.3778, 0.3778, 0.3778], ["Br", "2a", 0.25, 0.25, 0.25], ["Br", "24h", 0.0142, 0.2485, 0.9741]]}}, "notes_on_the_results": {"notes": ["Through its 6 Br, Tm shares corners with 6 Cu. Through its 4 Br, Cu shares corners with 3 Tm and 3 Cu (Cu–Br–Cu 109°). That count leaves out Rb.", "The formation energy is relative to bcc Rb, hcp Tm (taken without spin, though weak 5d moments would lower that metal by about 25 meV per atom in r²SCAN with 4f frozen), fcc Cu and solid Br₂.", "The relaxed crystal is itself among the listed phases, one from the Materials Project, and the Materials Project or the COD lists a sample in its space group.", "Holding 4f in the core leaves false steps in formation energy from one lanthanide to the next. The energy above the hull mostly cancels these steps. r²SCAN binds monovalent Cu in halides too weakly against divalent Cu and the metal, by 0.3 to 0.5 eV for each Cu atom in our tests against measurement. So it makes the real CuCl, CuBr and CuI unstable, and halides with less Cu too stable. A frozen 4f shell overstates the lanthanides' contraction. In our r²SCAN tests against measured cells, insulators' volumes were typically 2% too large with Pr or Nd and 1 to 2% too small with Dy to Tm, against 0.5% too large with Y, La or Lu. Tm's empty 4f level may really lie below the conduction band, and narrow the gap.", "No moments survive from a start with parallel spins.", "The band gap is direct, at Γ."], "on_the_method": {"known_error": "On compounds with a large volume per atom in our tests, it missed measured formation enthalpies by 0.06 eV per atom and volumes by 1.7% on average. Its competing phases and elements may have used any of our builds. Put on one zero, their energies agreed within 0.13 meV per atom in nine of ten, but about one magnetic run in fifty ended in another state."}}, "run_times": {"relaxation_and_ground_state": ["The learned potential PET-OMat, first guess at the structure, which DFT may not use (44 atoms): 10 s on 4 vCPUs (Intel Xeon).", "Our DFT code, r²SCAN+rVV10 single point, 2 runs (44 atoms): 16 s (32 k-points) and 19 s (2×2×2 k-mesh, spin-polarised) on 16 vCPUs (AMD EPYC).", "Our DFT code, r²SCAN+rVV10 relaxation (44 atoms, 2×2×2 k-mesh, 5 steps): 22 s on 16 vCPUs (AMD EPYC).", "Our DFT code, r²SCAN+rVV10 single point with band energies, 2 runs (44 atoms, 3×3×3 k-mesh): 14 s (bands at 2 k-points) and 27 s (bands at 18 k-points) on 16 vCPUs (AMD EPYC).", "Together these used 27 vCPU-minutes."]}}